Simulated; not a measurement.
{"formula": "NaGdGeO4", "space_group": "Pnma", "property": "lattice thermal conductivity", "of": {"temperature_K": 300}, "method": {"name": "the phonons' Boltzmann equation with three-phonon, four-phonon and isotope scattering but none by spins, and wave-like tunnelling between branches, on forces from r²SCAN", "program": "The DFT code, phono3py 4.13 and FourPhonon 1.3, with our own scripts for the force constants", "known_error": "In our test of r²SCAN near 300 K on 44 crystals that are bonded in three dimensions, it lay typically 13% above single crystals' measured values and 50% above polycrystals', and one in ten was off by a factor of 2. None of those was a metal or a magnet, or held hydrogen."}, "notes": ["The crystal is taken as perfectly ordered, and any mixing of its elements on one kind of site, as in a solid solution, would usually lower the conductivity, and greatly if their masses differ widely.", "The conductivity is a mean over directions, for the perfect lattice as it is at 0 K, whether or not that survives to this temperature.", "The force constants were fitted to the forces in 50 randomly displaced supercells, with Born charges found by perturbation theory with PBEsol, on the crystal as relaxed in that.", "The forces are those of the antiferromagnetic state that was calculated, at 0 K. Heat that the spins carry is left out, and so is their scattering of phonons. That scattering would lower the lattice's part, above all where the spins are disordered. In our test at 300 K, MnF₂, MnO and MnTe, and NiO and Fe₂O₃ with a U, came out at 0.7 to 1.4 times their measured conductivities, but Cr₂O₃ at 3.4 times.", "The strongest bonds set the cubic forces' share, which says little of a loosely held atom.", "The carriers' medians are weighted by the heat that each mode carries, and that of the free path needn't be the product of the other two. These medians follow whichever modes still carry the heat, so more scattering can raise them.", "Branches are counted from the lowest at each wavevector.", "The phonons' mesh has 189 wavevectors, and a listed mode's share of the heat is that of all its equivalent wavevectors together. The modes nearest Γ also stand for the longer waves that the mesh misses, so their shares, and those of the lowest frequencies, depend on the mesh.", "Tunnelling between branches is in the conductivity, and is left out of the shares of the heat and of the medians.", "The heat capacity and the diffusivity too are the vibrations' alone.", "Wavevectors q are in the reciprocal axes of the conventional cell.", "The remaining notes are on the crystal's structure and ground state.", "The gap in r²SCAN is typically 20 to 30% too narrow, by our tests.", "r²SCAN can choose the wrong magnetic order, or give one to a crystal that really has none."], "caution": "Some of these results are doubtful; see the notes after them.", "structure": {"cell": {"a": 11.53, "b": 6.533, "c": 5.291}, "sites": [["Na", "4a", 0, 0, 0], ["Gd", "4c", 0.2218, 0.25, 0.4998], ["Ge", "4c", 0.4047, 0.25, 0.0596], ["O", "4c", 0.0452, 0.25, 0.3179], ["O", "4c", 0.3922, 0.25, 0.7337], ["O", "8d", 0.1707, 0.5442, 0.7099]], "relaxed_in": "r²SCAN", "starting_structure": "a calculated one from the Materials Project"}, "values": {"conductivity_W_per_m_K": 3.8, "conductivity_by_axis_W_per_m_K": {"a": 3.1, "b": 4.8, "c": 3.6}, "isotopically_pure_conductivity_W_per_m_K": 3.9, "conductivity_in_100_nm_grains_W_per_m_K": 2.7, "conductivity_by_axis_within_one_100_nm_grain_W_per_m_K": {"a": 2.2, "b": 3.4, "c": 2.5}, "frequency_below_which_heat_is_carried_in_100_nm_grains_cm-1": {"50%": 65, "90%": 169}, "percent_of_heat_by_the_lowest_three_branches_in_100_nm_grains": 55, "lattice_thermal_diffusivity_mm2_per_s": 1.7, "isochoric_heat_capacity_MJ_per_m3_K": 2.28, "heat_carriers": {"median_free_path_nm": 31, "median_speed_km_per_s": 2.6, "median_lifetime_ps": 11, "percent_of_heat_capacity_that_carries_half_the_heat": 0.85}, "frequency_below_which_heat_is_carried_cm-1": {"50%": 51, "90%": 128}, "percent_of_heat_by_frequency_cm-1": {"0 to 25": 7, "25 to 50": 39, "50 to 75": 28, "75 to 100": 10, "100 to 125": 5, "125 to 150": 3, "150 to 175": 1, "175 to 200": 1, "200 to 225": 1, "225 to 250": 0, "over 250": 5}, "percent_of_heat_by_branch": {"1": 28, "2": 26, "3": 13, "4": 7, "5": 6, "6": 2, "7 to 84": 19}, "modes_that_carry_the_most_heat": [{"branch": 1, "at": "q = (0, 1/7, 1/9)", "equivalent_wavevectors": 4, "frequency_cm-1": 29, "speed_km_per_s": 2.8, "lifetime_ps": 71, "percent_of_heat": 4.8}, {"branch": 3, "at": "q = (0, 1/7, 0)", "equivalent_wavevectors": 2, "frequency_cm-1": 38, "speed_km_per_s": 5.0, "lifetime_ps": 33, "percent_of_heat": 4.1}, {"branch": 2, "at": "q = (1/3, 0, 1/9)", "equivalent_wavevectors": 4, "frequency_cm-1": 33, "speed_km_per_s": 2.7, "lifetime_ps": 44, "percent_of_heat": 3.5}, {"branch": 1, "at": "q = (1/3, 1/7, 0)", "equivalent_wavevectors": 4, "frequency_cm-1": 33, "speed_km_per_s": 2.7, "lifetime_ps": 43, "percent_of_heat": 3.4}, {"branch": 3, "at": "q = (0, 0, 1/9)", "equivalent_wavevectors": 2, "frequency_cm-1": 36, "speed_km_per_s": 5.0, "lifetime_ps": 26, "percent_of_heat": 3.1}, {"branch": 2, "at": "q = (0, 1/7, 0)", "equivalent_wavevectors": 2, "frequency_cm-1": 21, "speed_km_per_s": 2.9, "lifetime_ps": 72, "percent_of_heat": 3.0}, {"branch": 1, "at": "q = (1/3, 1/7, 1/9)", "equivalent_wavevectors": 8, "frequency_cm-1": 38, "speed_km_per_s": 2.7, "lifetime_ps": 22, "percent_of_heat": 3.0}, {"branch": 2, "at": "q = (1/3, 1/7, 1/9)", "equivalent_wavevectors": 8, "frequency_cm-1": 40, "speed_km_per_s": 2.6, "lifetime_ps": 21, "percent_of_heat": 2.8}], "heat_capacity_weighted_anharmonic_linewidth_percent_of_frequency": 2.3, "cubic_forces_at_classical_thermal_displacements_percent_of_harmonic": 16, "four_phonon_percent_of_heat_carrying_phonons_scattering": 5, "tunnelling_percent_of_conductivity": 8}, "ground_state": {"method": "r²SCAN", "program": "dft", "energy_above_hull_meV_per_atom": 0, "magnetic_order": "antiferromagnetic", "kind_of_order_is_decided_in_this_method": false}, "notes_on_the_results": {"notes": ["The conductivity would be 5% higher without four-phonon scattering, and unchanged in the relaxation-time approximation.", "Our own correction for the longest sound waves, which phono3py's mesh samples poorly, gives 14% of the conductivity.", "The grains' walls are taken to scatter every phonon. The conductivity in grains includes 0.30 W/(m K) of tunnelling, which was calculated again with the walls' scattering added to the modes' widths. The values by axis within one grain include tunnelling.", "Tunnelling isn't calculated again for the mean values without four-phonon scattering and with one isotope of each element, but is held at 0.29 W/(m K).", "By the fitted force constants, the lowest optical mode at Γ is 60 cm⁻¹, moving the atoms mostly along b, with 75% of its kinetic energy on Gd, 15% on Ge and 10% on O; and the lowest mode of the waves that double the cell, at q = (1/2, 0, 0), is 39 cm⁻¹, moving the atoms mostly along b, with 57% of its kinetic energy on Gd, 21% on Ge and 17% on O. Under 40 cm⁻¹ the fit can be off by tens of cm⁻¹, and can hide a weak instability. A mode can be low because its atoms are heavy, so these shares needn't show which atom is held most loosely.", "A separate calculation of its harmonic spectrum, by frozen waves, found no imaginary mode at its own wavevectors.", "The remaining notes are on the crystal's structure and ground state.", "The magnetic order is undecided, since the lowest states are too close to rank with confidence.", "The gap depends on the order: in r²SCAN and on the same k-points, another state, with a net moment of 3.5 μB per formula unit, has a gap that is 0.08 eV narrower."]}, "run_times": {"this_property": ["Drawing of randomly displaced supercells: 2 s on 4 vCPUs (AMD EPYC).", "r²SCAN single point, 54 runs (spin-polarised): from 14 s (84 atoms, 2 k-points) to 1.7 min (140 atoms, 6 k-points) on 16 vCPUs (AMD EPYC), summing to 35 min.", "PBEsol single point (28 atoms, 24 k-points, spin-polarised): 29 s on 4 vCPUs (AMD EPYC).", "PBEsol single point (28 atoms, 108 k-points, spin-polarised): 24 s on 16 vCPUs (AMD EPYC).", "PBEsol relaxation (28 atoms, 24 k-points, spin-polarised, 6 steps): 19 s on 16 vCPUs (AMD EPYC).", "PBEsol single point with band energies, 2 runs (28 atoms, 108 k-points, spin-polarised): 32 s (bands at 8 k-points) and 42 s (bands at 54 k-points) on 16 vCPUs (AMD EPYC).", "PBEsol DFPT permittivity and Born charges with their ground state (28 atoms, 24 k-points, further k-points of its own for the field's response, spin-polarised): 54 s on 16 vCPUs (AMD EPYC).", "phono3py and FourPhonon, phonon Boltzmann transport with three-phonon scattering and randomly sampled four-phonon processes, after a fit of force constants to given forces (28 atoms, 189 three-phonon q-points): 7.3 min on 16 vCPUs (AMD EPYC).", "Together these used 12 vCPU-hours."]}}